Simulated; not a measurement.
{"material": "MgY on 4H-SiC(0001)", "family": "contacts to silicon carbide", "design": {"semiconductor": "4H-SiC", "face": "(0001)", "contact": "MgY"}, "name": "MgY on 4H-SiC(0001)", "semiconductor": "4H-SiC", "semiconductor_face": "(0001)", "contact": "MgY", "contact_structure": "relaxed from COD 1539461", "contact_space_group": "Pm-3m", "spin": "none, so any magnetic order is left out", "terminating_element": null, "segregated_element": null, "method": "Periodic cells of alternating semiconductor and contact, each with two interfaces and its own orientation of the contact, which takes the strain. The learned potential PET-MAD chose each cell's endings and arrangement. Our DFT code then relaxed all but the semiconductor's middle in r²SCAN (PAW, 480 eV). A barrier joins r²SCAN's Fermi level to the bulk's HSE06 band edges through the electrostatic potential in that middle, with spin–orbit coupling in the valence edge. It is the named face's, and the interface energy is the mean of that face's and the opposite one's. The interface energy is against the bulk semiconductor and the strained contact, whose strain energy is the learned potential's, at the chemical potentials given, which are in the middle of any range that is left free, and against the pure element for any added atoms. That with no reservoir has each cell at the potentials that favour it least, of those that the two crystals allow. A relaxation has settled once its forces are under 0.12 eV/Å and the next step promises under 0.03 eV, or once they are under 0.35 eV/Å and two steps have gained under 0.03 eV.", "check_against_measurements": {"summary": "This method failed its comparison with measurements on such contacts. Against 8 published barriers of cleanly laid or reacted contacts on bare 6H-SiC, it was 0.39 eV off (root mean square), and 0.18 eV too high on average. Seven more, on oxygen-covered 3C-SiC, were 0.71 eV too low. Over all 15, the difference between two contacts was 0.51 eV off, which is worse than the 0.41 eV of predicting none, and had the right sign in only 12 of 23 pairs that differ by 0.2 eV or more. Most compounds, and interface energies, are unchecked. The calculated gaps are 0.11 to 0.14 eV under the measured ones in Hara's thesis (Kyoto University). So these values are this method's, and aren't known to be a real contact's.", "properties": {}}, "notes": ["with one cell, the barrier is that of the arrangement found, and another search could give a different one", "on this polar face the barrier is rough, as the potential's slope in the semiconductor's middle is followed in a straight line to the face", "every interface is clean and at 0 K; the search lets the outer 3 to 4 Å of each crystal mix, which for a reactive metal can take up most or all of the contact, as that may be only 11 Å thick", "the search is short and can miss the lowest arrangement, and the barriers have no image lowering or band bending", "the k-mesh is shifted to leave out the zone's centre, so states at a band's very edge aren't sampled; a negative barrier means that the Fermi level lies in the band, and its size is rough", "VASP supplied the band edges' small steps from the k-mesh to the true extrema, and the spin–orbit shift", "the search could add or remove outer atoms, so the element that meets the contact needn't be the one that usually ends this face"], "electron_barrier_eV": 1.08, "hole_barrier_eV": 2.06, "hse06_band_gap_eV": 3.14, "interface_energy_J_per_m2": 0.95, "interface_energy_with_no_reservoir_J_per_m2": 0.95, "values_are": "means over the cells", "cells_without_a_result": 0, "barrier_standard_error_eV": 0.27, "barrier_standard_error_is": "from the 0.27 eV by which such a contact's cells usually scatter", "chemical_potentials_against_the_elements_eV": {"Si": -0.36, "C": -0.36, "Mg": -0.13, "Y": -0.13}, "cells": [{"contact_face": "(111)", "contact_strains_percent": [-1.3, -1.3], "area_angstrom2": 24.6, "formula": "C25Mg6Si25Y6", "electron_barrier_eV": 1.08, "hole_barrier_eV": 2.06, "interface_energy_J_per_m2": 0.95, "rough_electron_barrier_at_the_opposite_face_eV": 1.64, "k_mesh": [6, 6, 1], "largest_force_eV_per_angstrom": 0.045, "relaxation_settled": true, "thickest_mixed_layer_angstrom": 0.0, "contact_atoms": 12, "contact_atoms_over_3.6_angstrom_from_the_semiconductors": 7, "structure_from_the_learned_potential": {"lattice_angstrom": [[0.0, 5.327, 0.0], [-4.614, -2.664, 0.0], [0.028, -1.249, 34.109]], "species": ["Mg", "Y", "Mg", "C", "C", "C", "Si", "Si", "Si", "C", "C", "C", "Si", "Si", "Si", "C", "C", "C", "Si", "Si", "Si", "C", "C", "C", "Si", "Si", "Si", "C", "C", "C", "Si", "Si", "Si", "C", "C", "C", "Si", "Si", "Si", "C", "C", "C", "Si", "Si", "Si", "C", "C", "C", "Si", "Si", "Si", "Si", "C", "Y", "Mg", "Y", "Mg", "Y", "Mg", "Y", "Mg", "Y"], "cartesian_positions_angstrom": [[-1.538, 0.88, -13.922], [-4.618, 0.884, -12.244], [-3.078, 3.55, -11.864], [-3.115, -0.019, -10.423], [-4.585, 2.638, -10.424], [-1.538, 2.7, -10.422], [-0.04, 1.752, -9.771], [-3.043, 1.752, -9.77], [-1.54, -0.849, -9.771], [-1.536, -0.88, -7.874], [-0.009, 1.77, -7.874], [-3.072, 1.767, -7.874], [-3.075, 3.549, -7.254], [-4.615, 0.885, -7.251], [-1.539, 0.887, -7.231], [-1.538, 0.886, -5.343], [-3.076, -1.776, -5.355], [-4.613, 0.887, -5.353], [-4.613, -0.889, -4.726], [-1.537, 4.437, -4.727], [-3.077, 1.776, -4.727], [-4.614, -0.888, -2.836], [-1.538, 4.44, -2.836], [-3.076, 1.776, -2.836], [-3.076, 0.0, -2.205], [0.0, 0.0, -2.205], [-1.538, 2.664, -2.205], [-3.076, 0.0, -0.312], [0.0, 0.0, -0.312], [-1.538, 2.664, -0.312], [-4.614, -0.888, 0.312], [-1.538, 4.44, 0.312], [-3.076, 1.776, 0.312], [-4.614, -0.888, 2.199], [-1.538, 4.44, 2.199], [-3.076, 1.776, 2.199], [-1.538, 0.888, 2.83], [-3.076, -1.776, 2.83], [-4.614, 0.888, 2.83], [-1.528, 0.876, 4.73], [-3.075, -1.76, 4.733], [-4.625, 0.889, 4.742], [-4.62, -0.887, 5.356], [-1.546, 4.438, 5.386], [-3.066, 1.78, 5.296], [-3.045, 1.782, 7.13], [-0.018, 1.767, 7.273], [-1.551, 4.417, 7.372], [-4.554, 2.629, 7.806], [-3.144, 0.06, 7.84], [-1.563, 2.586, 7.986], [-3.536, 1.753, 9.865], [-1.786, 2.37, 9.852], [-1.632, -0.425, 10.248], [-0.09, 2.31, 11.335], [-3.038, 2.298, 12.552], [-1.486, -0.379, 13.596], [-4.587, -0.378, 14.779], [-3.051, 2.289, 15.779], [-1.514, -0.371, 16.894], [-4.588, -0.372, 18.21], [-3.051, 2.292, 19.026]]}, "structure_relaxed_in_r2scan": {"lattice_angstrom": [[0.0, 5.327, 0.0], [-4.614, -2.664, 0.0], [-0.002, -1.255, 34.115]], "species": ["Mg", "Y", "Mg", "C", "C", "C", "Si", "Si", "Si", "C", "C", "C", "Si", "Si", "Si", "C", "C", "C", "Si", "Si", "Si", "C", "C", "C", "Si", "Si", "Si", "C", "C", "C", "Si", "Si", "Si", "C", "C", "C", "Si", "Si", "Si", "C", "C", "C", "Si", "Si", "Si", "C", "C", "C", "Si", "Si", "Si", "Si", "C", "Y", "Mg", "Y", "Mg", "Y", "Mg", "Y", "Mg", "Y"], "cartesian_positions_angstrom": [[-1.547, 0.891, -13.912], [-4.615, 0.888, -12.216], [-3.075, 3.55, -11.895], [-3.106, -0.016, -10.419], [-4.584, 2.647, -10.419], [-1.538, 2.698, -10.418], [-0.031, 1.761, -9.77], [-3.048, 1.757, -9.77], [-1.536, -0.854, -9.77], [-1.536, -0.878, -7.873], [-0.008, 1.773, -7.873], [-3.069, 1.77, -7.873], [-3.075, 3.552, -7.253], [-4.614, 0.888, -7.25], [-1.538, 0.889, -7.234], [-1.538, 0.889, -5.342], [-3.075, -1.775, -5.352], [-4.614, 0.888, -5.35], [-4.613, -0.888, -4.727], [-1.538, 4.44, -4.726], [-3.077, 1.777, -4.726], [-4.614, -0.888, -2.836], [-1.538, 4.44, -2.836], [-3.076, 1.776, -2.836], [-3.076, 0.0, -2.205], [0.0, 0.0, -2.205], [-1.538, 2.664, -2.205], [-3.076, 0.0, -0.312], [0.0, 0.0, -0.312], [-1.538, 2.664, -0.312], [-4.614, -0.888, 0.312], [-1.538, 4.44, 0.312], [-3.076, 1.776, 0.312], [-4.614, -0.888, 2.199], [-1.538, 4.44, 2.199], [-3.076, 1.776, 2.199], [-1.538, 0.888, 2.83], [-3.076, -1.776, 2.83], [-4.614, 0.888, 2.83], [-1.527, 0.876, 4.723], [-3.074, -1.766, 4.726], [-4.624, 0.888, 4.735], [-4.616, -0.888, 5.356], [-1.545, 4.437, 5.388], [-3.064, 1.777, 5.301], [-3.045, 1.781, 7.133], [-0.014, 1.766, 7.259], [-1.547, 4.418, 7.351], [-4.551, 2.638, 7.82], [-3.144, 0.058, 7.857], [-1.555, 2.584, 7.974], [-3.532, 1.848, 9.92], [-1.754, 2.346, 9.84], [-1.662, -0.447, 10.24], [-0.103, 2.27, 11.349], [-3.076, 2.287, 12.597], [-1.524, -0.362, 13.628], [-4.62, -0.37, 14.814], [-3.087, 2.298, 15.809], [-1.535, -0.363, 16.916], [-4.605, -0.364, 18.236], [-3.072, 2.304, 18.995]]}}], "run_times": ["structure search with the learned potential PET-MAD, 2 runs (62 to 103 atoms): 438 to 647 s each on 16 vCPUs (AMD EPYC).", "r²SCAN relaxation in our DFT code (62 atoms): 72 s on 16 vCPUs (AMD EPYC).", "r²SCAN single point in our DFT code (62 atoms): 52 s on 16 vCPUs (AMD EPYC)."]}